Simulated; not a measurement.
{"formula": "Li3P", "space_group": "P6_3/mmc", "property": "spin–orbit splittings at the band edges", "method": {"name": "r²SCAN with spin–orbit coupling", "program": "dft", "known_error": "In our tests on 11 semiconductors with no atom heavier than tellurium, r²SCAN's split-off energies were typically 5% under the measured ones (in Carrier and Wei, arXiv:cond-mat/0403409), while its gaps are usually too narrow, and its spin splittings have had only one test against measurement (Sakano et al., arXiv:1205.3005)."}, "notes": ["The bands, and so the gap, were made self-consistent with spin–orbit coupling, with no atom moved.", "The crystal has an inversion, which with time reversal keeps every level twofold, so no band's spins are split."], "caution": "The crystal's structure or ground state is in some doubt; see the notes after the results.", "values": {"r²SCAN_gap_without_the_coupling_eV": 1.1, "r²SCAN_gap_with_the_coupling_eV": 1.08, "valence_top_at": "Γ", "conduction_bottom_at": "K", "valence_spin_splitting_meV": 0, "valence_spin_splitting_coefficient_α_eV_Å": 0, "conduction_spin_splitting_meV": 0, "conduction_spin_splitting_coefficient_α_eV_Å": 0}, "structure": {"cell": {"a": 4.229, "c": 7.557}, "sites": [["Li", "2b", 0, 0, 0.25], ["Li", "4f", "1/3", "2/3", 0.5843], ["P", "2c", "1/3", "2/3", 0.25]], "relaxed_in": "r²SCAN", "starting_structure": "a measured one from the Crystallography Open Database"}, "ground_state": {"method": "r²SCAN", "program": "dft", "energy_above_hull_meV_per_atom": 0, "magnetic_order": "none"}, "notes_on_the_results": {"notes": ["Without the coupling, neither edge is a threefold level that lies clear of the other bands, so no split-off energy is given.", "The remaining notes are on the crystal's structure and ground state.", "Learned potentials relaxed some other structures of this formula and put them higher, and DFT didn't calculate them, so one may still be lower.", "At its size, the gap in r²SCAN is typically 20 to 40% too narrow, by our tests, and can be under half the real one."]}, "run_times": {"this_property": ["r²SCAN+SOC single point with band energies (8 atoms, 108 k-points, with a search for the band edges over many further k-points): 5 s on 16 vCPUs (AMD EPYC)."]}}